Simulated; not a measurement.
{"series": "Wet etching by peracetic acid, as an oxidant, with 3 further water molecules: Ge–SiH₃, with H or SiH₃ on the centre", "what_changes": "the number of SiH₃ groups on the centre", "about": "These values are gathered from the members' own records, and the series may have further members that aren't given here. A pair of members is compared in the methods that have both. The methods disagree on it if two put it in opposite orders, each by more than any stated margin, and it's otherwise too close to tell if one is within that margin. Signs are counted likewise. A percentage is null where the mean size is within the margin. Agreement between methods doesn't show that they're right.", "quantities": [{"quantity": "the free-energy barrier at 25 °C, in kJ/mol, as the largest rise from the separate reactants, their complex or an intermediate", "methods_and_checks": ["Each cluster is a free molecule, whose name gives the bond that breaks after a dash, or as atoms 1 and 2 of its SMILES, and one step's rate isn't a film's etch rate. The functionals' values are def2-TZVPD single points by PySCF 2.15.1, in SMD water unless another continuum is named, on B3LYP-D4's structures, which a learned potential proposed, and with B3LYP-D4's vibrations. Any CCSD(T) is Psi4 1.11's DLPNO, with MP2's correction to the basis limit and ωB97M-V's solvation. The separate reactants are the cluster alone, and the etchant with its waters, each at 1 mol/L but for water, which is pure. Every method's barrier is along the path whose top is the lowest found by ωB97M-V, though it may start from a minimum beside that path, and every method's highest free energy is on that same path, which needn't be the lowest by the other methods. These calculations missed their check against measurements. ωB97M-V's barriers are 13 kJ/mol (17%) off on average for molecules in water, and order 49 of 53 clearly different pairs rightly, but its differences are about as far off as the measured ones are large. Against films' etch rates it's 27 kJ/mol (30%) off for Si, Ge and their compounds, and 44 (54%) too low for metals' oxides. It orders only 24 of 35 clear pairs of films rightly, and wrongly makes nitride faster than silica in dilute HF, and Ge slower than Si in H₂O₂.", "In our oxidations by peroxides, ωB97M-V is on average 14 kJ/mol (about 12% of the barrier) above CCSD(T) at 100 highest saddles whose O–O is over 1.7 Å, by up to 49, but on average level with it at 292 shorter ones. So a barrier with a long O–O is probably too high, and its choice between two mechanisms with unlike O–O lengths is unreliable.", "The products' complex is the lowest oxidised form that was found, which may lie further steps beyond the last saddle."], "members": [{"member": "GeH₃–SiH₃", "note": "Oxidation in one step.", "ωB97M-V": 113.8, "PBE0-D3(BJ)": 100.3, "r²SCAN-D4": 72.4, "LC-ωPBE-D3(BJ)": 131.8, "ωB97M-V in C-PCM": 129.2}, {"member": "GeH₂(SiH₃)–SiH₃", "note": "Oxidation in one step.", "ωB97M-V": 112.9, "PBE0-D3(BJ)": 98.6, "r²SCAN-D4": 70.9, "LC-ωPBE-D3(BJ)": 129.2, "CCSD(T)": 114.5, "ωB97M-V in C-PCM": 125.3}, {"member": "GeH(SiH₃)₂–SiH₃", "note": "Oxidation in one step.", "ωB97M-V": 107.1, "PBE0-D3(BJ)": 92.9, "r²SCAN-D4": 66.7, "LC-ωPBE-D3(BJ)": 123.0, "ωB97M-V in C-PCM": 121.5}], "agreement": {"margin": 4.0, "all methods": {"on_each_member's_sign": {"agree": 3, "disagree": 0}, "on_each_pair's_order": {"agree": 1, "disagree": 0, "too_close_to_tell": 2}}, "PBE0-D3(BJ) against ωB97M-V": {"on_each_member's_sign": {"agree": 3, "disagree": 0}, "on_each_pair's_order": {"agree": 2, "disagree": 0, "too_close_to_tell": 1}, "mean_difference": -14.0, "mean_absolute_difference_as_percent_of_the_mean_size": 12.6, "mean_absolute_difference_in_changes_between_members_as_percent_of_their_mean_size": 11.9}, "r²SCAN-D4 against ωB97M-V": {"on_each_member's_sign": {"agree": 3, "disagree": 0}, "on_each_pair's_order": {"agree": 2, "disagree": 0, "too_close_to_tell": 1}, "mean_difference": -41.3, "mean_absolute_difference_as_percent_of_the_mean_size": 37.1, "mean_absolute_difference_in_changes_between_members_as_percent_of_their_mean_size": 23.9}, "LC-ωPBE-D3(BJ) against ωB97M-V": {"on_each_member's_sign": {"agree": 3, "disagree": 0}, "on_each_pair's_order": {"agree": 2, "disagree": 0, "too_close_to_tell": 1}, "mean_difference": 16.7, "mean_absolute_difference_as_percent_of_the_mean_size": 15.0, "mean_absolute_difference_in_changes_between_members_as_percent_of_their_mean_size": 31.3}, "ωB97M-V in C-PCM against ωB97M-V": {"on_each_member's_sign": {"agree": 3, "disagree": 0}, "on_each_pair's_order": {"agree": 1, "disagree": 0, "too_close_to_tell": 2}, "mean_difference": 14.1, "mean_absolute_difference_as_percent_of_the_mean_size": 12.6, "mean_absolute_difference_in_changes_between_members_as_percent_of_their_mean_size": 44.8}}}, {"quantity": "the path's highest free energy above the separate reactants at 25 °C, in kJ/mol", "methods_and_checks": ["Each cluster is a free molecule, whose name gives the bond that breaks after a dash, or as atoms 1 and 2 of its SMILES, and one step's rate isn't a film's etch rate. The functionals' values are def2-TZVPD single points by PySCF 2.15.1, in SMD water unless another continuum is named, on B3LYP-D4's structures, which a learned potential proposed, and with B3LYP-D4's vibrations. Any CCSD(T) is Psi4 1.11's DLPNO, with MP2's correction to the basis limit and ωB97M-V's solvation. The separate reactants are the cluster alone, and the etchant with its waters, each at 1 mol/L but for water, which is pure. Every method's barrier is along the path whose top is the lowest found by ωB97M-V, though it may start from a minimum beside that path, and every method's highest free energy is on that same path, which needn't be the lowest by the other methods. These calculations missed their check against measurements. ωB97M-V's barriers are 13 kJ/mol (17%) off on average for molecules in water, and order 49 of 53 clearly different pairs rightly, but its differences are about as far off as the measured ones are large. Against films' etch rates it's 27 kJ/mol (30%) off for Si, Ge and their compounds, and 44 (54%) too low for metals' oxides. It orders only 24 of 35 clear pairs of films rightly, and wrongly makes nitride faster than silica in dilute HF, and Ge slower than Si in H₂O₂.", "In our oxidations by peroxides, ωB97M-V is on average 14 kJ/mol (about 12% of the barrier) above CCSD(T) at 100 highest saddles whose O–O is over 1.7 Å, by up to 49, but on average level with it at 292 shorter ones. So a barrier with a long O–O is probably too high, and its choice between two mechanisms with unlike O–O lengths is unreliable.", "The products' complex is the lowest oxidised form that was found, which may lie further steps beyond the last saddle."], "members": [{"member": "GeH₃–SiH₃", "ωB97M-V": 113.8, "PBE0-D3(BJ)": 100.3, "r²SCAN-D4": 72.4, "LC-ωPBE-D3(BJ)": 131.8, "ωB97M-V in C-PCM": 129.2}, {"member": "GeH₂(SiH₃)–SiH₃", "ωB97M-V": 112.9, "PBE0-D3(BJ)": 98.6, "r²SCAN-D4": 70.9, "LC-ωPBE-D3(BJ)": 129.2, "CCSD(T)": 114.5, "ωB97M-V in C-PCM": 125.3}, {"member": "GeH(SiH₃)₂–SiH₃", "ωB97M-V": 107.1, "PBE0-D3(BJ)": 92.9, "r²SCAN-D4": 66.7, "LC-ωPBE-D3(BJ)": 123.0, "ωB97M-V in C-PCM": 121.5}], "agreement": {"margin": 4.0, "all methods": {"on_each_member's_sign": {"agree": 3, "disagree": 0}, "on_each_pair's_order": {"agree": 1, "disagree": 0, "too_close_to_tell": 2}}, "PBE0-D3(BJ) against ωB97M-V": {"on_each_member's_sign": {"agree": 3, "disagree": 0}, "on_each_pair's_order": {"agree": 2, "disagree": 0, "too_close_to_tell": 1}, "mean_difference": -14.0, "mean_absolute_difference_as_percent_of_the_mean_size": 12.6, "mean_absolute_difference_in_changes_between_members_as_percent_of_their_mean_size": 11.9}, "r²SCAN-D4 against ωB97M-V": {"on_each_member's_sign": {"agree": 3, "disagree": 0}, "on_each_pair's_order": {"agree": 2, "disagree": 0, "too_close_to_tell": 1}, "mean_difference": -41.3, "mean_absolute_difference_as_percent_of_the_mean_size": 37.1, "mean_absolute_difference_in_changes_between_members_as_percent_of_their_mean_size": 23.9}, "LC-ωPBE-D3(BJ) against ωB97M-V": {"on_each_member's_sign": {"agree": 3, "disagree": 0}, "on_each_pair's_order": {"agree": 2, "disagree": 0, "too_close_to_tell": 1}, "mean_difference": 16.7, "mean_absolute_difference_as_percent_of_the_mean_size": 15.0, "mean_absolute_difference_in_changes_between_members_as_percent_of_their_mean_size": 31.3}, "ωB97M-V in C-PCM against ωB97M-V": {"on_each_member's_sign": {"agree": 3, "disagree": 0}, "on_each_pair's_order": {"agree": 1, "disagree": 0, "too_close_to_tell": 2}, "mean_difference": 14.1, "mean_absolute_difference_as_percent_of_the_mean_size": 12.6, "mean_absolute_difference_in_changes_between_members_as_percent_of_their_mean_size": 44.8}}}, {"quantity": "the free energy of the whole reaction with the neutral reagent, between separate molecules with no explicit water at 25 °C, in kJ/mol", "methods_and_checks": ["Each cluster is a free molecule, whose name gives the bond that breaks after a dash, or as atoms 1 and 2 of its SMILES, and one step's rate isn't a film's etch rate. The functionals' values are def2-TZVPD single points by PySCF 2.15.1, in SMD water unless another continuum is named, on B3LYP-D4's structures, which a learned potential proposed, and with B3LYP-D4's vibrations. Any CCSD(T) is Psi4 1.11's DLPNO, with MP2's correction to the basis limit and ωB97M-V's solvation. The separate reactants are the cluster alone, and the etchant with its waters, each at 1 mol/L but for water, which is pure.", "Against eight measured equilibria, ωB97M-V's net reactions are 28 kJ/mol (109%) too favourable for the four in which HF replaces a borate's OH, and 6 (47%) off on average for the rest."], "members": [{"member": "GeH₃–SiH₃", "ωB97M-V": -430.6, "PBE0-D3(BJ)": -406.8, "r²SCAN-D4": -410.4, "LC-ωPBE-D3(BJ)": -424.8, "CCSD(T)": -434.7, "ωB97M-V in C-PCM": -425.8}, {"member": "GeH₂(SiH₃)–SiH₃", "ωB97M-V": -421.8, "PBE0-D3(BJ)": -398.1, "r²SCAN-D4": -401.6, "LC-ωPBE-D3(BJ)": -416.1, "CCSD(T)": -425.1, "ωB97M-V in C-PCM": -417.9}, {"member": "GeH(SiH₃)₂–SiH₃", "ωB97M-V": -414.0, "PBE0-D3(BJ)": -390.5, "r²SCAN-D4": -394.1, "LC-ωPBE-D3(BJ)": -408.0, "CCSD(T)": -416.3, "ωB97M-V in C-PCM": -410.8}], "agreement": {"margin": 4.0, "all methods": {"on_each_member's_sign": {"agree": 3, "disagree": 0}, "on_each_pair's_order": {"agree": 3, "disagree": 0}}, "PBE0-D3(BJ) against ωB97M-V": {"on_each_member's_sign": {"agree": 3, "disagree": 0}, "on_each_pair's_order": {"agree": 3, "disagree": 0}, "mean_difference": 23.7, "mean_absolute_difference_as_percent_of_the_mean_size": 5.6, "mean_absolute_difference_in_changes_between_members_as_percent_of_their_mean_size": 1.8}, "r²SCAN-D4 against ωB97M-V": {"on_each_member's_sign": {"agree": 3, "disagree": 0}, "on_each_pair's_order": {"agree": 3, "disagree": 0}, "mean_difference": 20.1, "mean_absolute_difference_as_percent_of_the_mean_size": 4.8, "mean_absolute_difference_in_changes_between_members_as_percent_of_their_mean_size": 1.8}, "LC-ωPBE-D3(BJ) against ωB97M-V": {"on_each_member's_sign": {"agree": 3, "disagree": 0}, "on_each_pair's_order": {"agree": 3, "disagree": 0}, "mean_difference": 5.83, "mean_absolute_difference_as_percent_of_the_mean_size": 1.4, "mean_absolute_difference_in_changes_between_members_as_percent_of_their_mean_size": 1.8}, "CCSD(T) against ωB97M-V": {"on_each_member's_sign": {"agree": 3, "disagree": 0}, "on_each_pair's_order": {"agree": 3, "disagree": 0}, "mean_difference": -3.23, "mean_absolute_difference_as_percent_of_the_mean_size": 0.8, "mean_absolute_difference_in_changes_between_members_as_percent_of_their_mean_size": 10.8}, "ωB97M-V in C-PCM against ωB97M-V": {"on_each_member's_sign": {"agree": 3, "disagree": 0}, "on_each_pair's_order": {"agree": 3, "disagree": 0}, "mean_difference": 3.97, "mean_absolute_difference_as_percent_of_the_mean_size": 0.9, "mean_absolute_difference_in_changes_between_members_as_percent_of_their_mean_size": 9.6}}}]}